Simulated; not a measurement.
{"formula": "Rb2Ag2ThSe4", "space_group": "C2/m", "property": "Bader charges", "method": {"name": "r²SCAN+rVV10, with Bader's analysis of the density", "program": "our DFT code", "known_error": "In our tests on over 100 crystals, our DFT code's and VASP's mean charges of an element differed by 0.01 e in the median, and by about 0.3 e at most, in perchlorates, where our DFT code's match a calculation with all the electrons."}, "notes": ["Sites are numbered by element in the order of the structure's list, and are given only where an element's atoms differ by 0.05 e or more.", "A Bader charge is not an oxidation state: in a salt it's usually smaller, and in an alloy it also counts how the atoms share the space.", "Our own script averages the atoms' charges, and gives any maximum of the density on a bond between two like atoms of a non-metal or metalloid to those atoms.", "The values leave out spin–orbit coupling.", "The remaining notes are on the crystal's structure and ground state.", "r²SCAN+rVV10 puts Cu's and Ag's filled d levels too high, so such a compound's gap is typically 0.6 to 1.1 eV too narrow, and can close."], "structure": {"cell": {"a": 15.589, "b": 4.306, "c": 8.142, "beta": 109.79}, "sites": [["Rb", "4i", 0.1356, 0, 0.5705], ["Ag", "4i", 0.3167, 0, 0.0127], ["Th", "2a", 0, 0, 0], ["Se", "4i", 0.1954, 0, 0.195], ["Se", "4i", 0.4869, 0, 0.238]], "relaxed_in": "r²SCAN+rVV10", "starting_structure": "a calculated one from the Alexandria database"}, "values": {"mean_charges_e": {"Rb": 0.8, "Ag": 0.21, "Th": 2.22, "Se": -1.06}, "charges_of_unlike_sites_e": {"Se1": -0.97, "Se2": -1.15}, "mean_basin_volumes_Å3": {"Rb": 28.0, "Ag": 20.5, "Th": 21.8, "Se": 34.6}}, "ground_state": {"method": "r²SCAN+rVV10", "program": "our DFT code", "energy_above_hull_meV_per_atom": 0, "magnetic_order": "none"}, "run_times": {"this_property": ["Our DFT code, r²SCAN+rVV10 single point with Bader charges (9 atoms, 160 k-points): 26 s on 4 vCPUs (AMD EPYC)."]}}